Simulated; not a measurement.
{"formula": "EuCuScSeS2", "space_group": "Cmcm", "property": "Mössbauer parameters", "of": {"nucleus": "151Eu"}, "method": {"name": "r²SCAN", "program": "dft", "known_error": "In our tests its isomer shifts missed 26 measured ones by 1.3 mm/s on average, of a range of 14."}, "notes": ["The parameters are for atoms at rest. Velocities are for the γ ray of 21.54 keV. The coupling is eQVzz, for the ground level's tabulated quadrupole moment Q of +903 mb (Stone, IAEA, INDC(NDS)-0833, 2021).", "The isomer shift is against EuF₃, from the density at the nucleus by a straight line that is fitted to the measured shifts of 26 sites. It spreads the shifts of Eu(II) about half as widely again as they are measured. For Eu(III) it has held only in oxides and a fluoride. Beside Cl and Br, r²SCAN left that ion partly divalent, and its shift 4 mm/s too low. We haven't compared this nucleus's calculated couplings with measured ones.", "Spin–orbit coupling is left out, which can move the gradients at and beside Eu. In our tests it moved some heavy elements' by next to nothing, and Bi's in Bi₂Se₃ by over half.", "The gradients are those of the magnetic state, whose order, uneven filling of the orbitals or slight distortion can give a site a gradient or an asymmetry that the structure's symmetry forbids.", "Where the asymmetry is near 1, the signs and Vzz's axis say little.", "The remaining notes are on the crystal's structure and ground state.", "r²SCAN can make the volume of a compound of divalent Eu 5% too small.", "r²SCAN puts europium's filled 4f states too high, so the real gap may be much wider than r²SCAN's.", "r²SCAN can choose the wrong magnetic order, or give one to a crystal that really has none."], "caution": "The crystal's structure or ground state is in some doubt; see the notes after the results.", "structure": {"cell": {"a": 3.843, "b": 12.97, "c": 10.007}, "sites": [["Eu", "4c", 0, 0.2352, 0.25], ["Cu", "4c", 0, 0.5278, 0.25], ["Sc", "4a", 0, 0, 0], ["Se", "4c", 0, 0.9145, 0.25], ["S", "8f", 0, 0.3703, 0.5641]], "relaxed_in": "r²SCAN", "starting_structure": "a calculated one from the Open Quantum Materials Database"}, "values": {"sites": {"Eu": {"isomer_shift_mm_per_s": -12.3, "quadrupole_coupling_mm_per_s": 6.39, "Vzz_1e21_V_per_m2": 5.08, "asymmetry": 0.86, "Vzz_axis": "along c"}}}, "ground_state": {"method": "r²SCAN", "program": "dft", "energy_above_hull_meV_per_atom": 22, "magnetic_order": "ferromagnetic", "kind_of_order_is_decided_in_this_method": false}, "notes_on_the_results": {"notes": ["No hyperfine field is given, since in our tests at Eu and Gd its contact part was 3 to 8 times the whole measured field.", "The remaining notes are on the crystal's structure and ground state.", "The magnetic order is undecided, since the lowest states are too close to rank with confidence."]}, "run_times": {"this_property": ["r²SCAN single point with electric field gradients (12 atoms, 160 k-points, spin-polarised): 2.4 min on 4 vCPUs (Intel Xeon)."]}}